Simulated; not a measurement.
{"formula": "UNpBr6", "space_group": "C2/m", "property": "Bader charges", "method": {"name": "r²SCAN+rVV10, with Bader's analysis of the density", "program": "our DFT code", "known_error": "In our tests on over 100 crystals, our DFT code's and VASP's mean charges of an element differed by 0.01 e in the median, and by about 0.3 e at most, in perchlorates, where our DFT code's match a calculation with all the electrons."}, "notes": ["A Bader charge is not an oxidation state: in a salt it's usually smaller, and in an alloy it also counts how the atoms share the space.", "Our own script averages the atoms' charges, and gives any maximum of the density on a bond between two like atoms of a non-metal or metalloid to those atoms.", "The values leave out spin–orbit coupling.", "The remaining notes are on the crystal's structure and ground state.", "A partly filled 5f shell has several states in r²SCAN, and a calculation can end in one that is up to 0.1 eV per atom above the lowest, with another gap and another ranking of the magnetic orders.", "The ground state's moments on uranium and neptunium are the spins alone, without the orbital moments that spin–orbit coupling brings. The real moments on uranium and neptunium, and their order, may be quite different, or they may vanish.", "r²SCAN puts the filled 5f levels of uranium and neptunium too high and the empty ones too low, so the real gap may be much wider than r²SCAN's, as it was by 1.5 to 2 eV in our tests of three dioxides.", "r²SCAN+rVV10 can choose the wrong magnetic order, or give one to a crystal that really has none."], "caution": "The crystal's structure or ground state is in some doubt; see the notes after the results.", "structure": {"cell": {"a": 7.193, "b": 11.673, "c": 7.201, "beta": 106.57}, "sites": [["U", "2a", 0, 0, 0], ["Np", "2d", 0, 0.5, 0.5], ["Br", "4i", 0.25, 0, 0.7488], ["Br", "8j", 0.2516, 0.1675, 0.2505]], "relaxed_in": "r²SCAN+rVV10", "starting_structure": "a calculated one from the Alexandria database"}, "values": {"mean_charges_e": {"U": 2.01, "Np": 1.98, "Br": -0.67}, "mean_basin_volumes_Å3": {"U": 22.6, "Np": 22.0, "Br": 40.2}}, "ground_state": {"method": "r²SCAN+rVV10", "program": "our DFT code", "energy_above_hull_meV_per_atom": 106, "magnetic_order": "antiferromagnetic", "kind_of_order_is_decided_in_this_method": false}, "notes_on_the_results": {"notes": ["The remaining notes are on the crystal's structure and ground state.", "The magnetic order is undecided, since the lowest states are too close to rank with confidence.", "An earlier run with moments ended about 31 meV per atom below the ground state that is given, in a state of the electrons that the final runs didn't find again. So the crystal's energy is probably too high by about that, and the differences between its magnetic orders are in doubt."]}, "run_times": {"this_property": ["Our DFT code, r²SCAN+rVV10 single point with Bader charges (16 atoms, 80 k-points, spin-polarised): 16 min on 16 vCPUs (Intel Xeon)."]}}